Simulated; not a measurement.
{"formula": "Ac2TlIn", "space_group": "Fm-3m", "property": "orbital make-up of the electronic states", "method": {"name": "r²SCAN, with Löwdin's projections of the states", "program": "our DFT code", "known_error": "In our tests on 61 crystals, our DFT code and VASP agreed within 0.05 eV on a centre and 1 point on a share nine times in ten, but another choice of orbitals often changes a share by 10 to 60% of itself, and typically moves a centre by 0.1 eV, or by 0.3 for an early metal's d and 0.7 for a metal's p."}, "notes": ["Our DFT code projects the states on free atoms' orbitals, made orthogonal by Löwdin's method, and our own script averages over energy, so counts and shares are approximate.", "A shell's centre is the mean energy of the middle 80% of its filled states, over all its element's atoms, and its marks are the means around their 10% and 90% points. Its count includes its share of the bonds, so a formally empty shell has one too.", "Energies are from the Fermi level, and states are counted down to −12 eV, or −17 for Ac 6d, Tl 6s, Tl 6p, In 5s and In 5p. A shell may have gaps between its marks, so its centre is a mean and needn't be a level. Weight in a distant band can pull a mark far out, and the centre too.", "Densities of states are of both spins, and are converged to about 5%, except beside narrow peaks and in dips. Those at the Fermi level are averaged over about 0.1 eV, so beside a steep edge they take in its tail.", "The rest of the states lies in shells that aren't named, such as most elements' outer s, or in no orbital, as between the atoms. Most metals' empty p shells aren't projected on, so their neighbours' counts and shares take in part of that weight.", "The d shell of Ac is wide enough to take in part of the neighbours' states, so its weight in the filled states and at the Fermi level can be too high.", "The f shell of Ac is empty in the free atom, so its count is mixed in from other states, and its weight in the filled states and at the Fermi level depends much on the projection.", "These states are calculated without spin–orbit coupling, which would split In 5p and Tl 6p."], "structure": {"cell": {"a": 8.239}, "sites": [["Ac", "8c", 0.25, 0.25, 0.25], ["Tl", "4a", 0, 0, 0], ["In", "4b", 0.5, 0.5, 0.5]], "relaxed_in": "r²SCAN", "starting_structure": "a calculated one from the Materials Project"}, "values": {"filled_shells": {"Ac 6d": {"electrons_per_atom": 2.1, "centre_eV": -2.07, "lower_mark_eV": -7.0, "upper_mark_eV": -0.2}, "Ac 5f": {"electrons_per_atom": 0.3, "centre_eV": -2.13, "lower_mark_eV": -6.4, "upper_mark_eV": -0.3}, "Tl 6s": {"electrons_per_atom": 1.3, "centre_eV": -6.71, "lower_mark_eV": -7.3, "upper_mark_eV": -4.6}, "Tl 6p": {"electrons_per_atom": 1.9, "centre_eV": -1.73, "lower_mark_eV": -8.4, "upper_mark_eV": -0.3}, "In 5s": {"electrons_per_atom": 1.2, "centre_eV": -5.36, "lower_mark_eV": -6.1, "upper_mark_eV": -3.8}, "In 5p": {"electrons_per_atom": 2.0, "centre_eV": -1.6, "lower_mark_eV": -7.9, "upper_mark_eV": -0.3}}, "states_at_the_fermi_level_per_eV_per_atom": 0.66, "mean_states_per_eV_per_atom_in_ranges_from_the_fermi_level": {"−1.5 to 0 eV": 0.73, "−0.3 to 0 eV": 1.0, "0 to 0.3 eV": 0.56, "0 to 1.5 eV": 1.04}, "shares_at_the_fermi_level_percent": {"Ac 6d": 57, "Tl 6p": 14, "In 5p": 14, "Ac 5f": 7, "In 5s": 2, "Tl 6s": 2, "the rest": 5}, "states_at_the_fermi_level_per_eV_per_atom_of_its_element": {"Ac 6d": 0.75, "Ac 5f": 0.088, "Tl 6s": 0.041, "Tl 6p": 0.38, "In 5s": 0.047, "In 5p": 0.37}}, "ground_state": {"method": "r²SCAN", "program": "our DFT code", "energy_above_hull_meV_per_atom": 44, "magnetic_order": "none"}, "notes_on_the_results": {"notes": ["Within 1.5 eV of the Fermi level the density of states, per eV and atom and averaged over about 0.1 eV, is highest (1.85) at +0.90 eV. Within 1.5 eV of the Fermi level it is lowest (0.43) at +0.35 eV."]}, "run_times": {"this_property": ["Our DFT code, r²SCAN single point with density of states (4 atoms, 8×8×8 k-mesh, 14×14×14 k-mesh for the density of states): 27 s on 4 vCPUs (Intel Xeon)."]}}